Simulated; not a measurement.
{"formula": "MgZn3O4", "space_group": "Pmn2_1", "property": "point defect", "of": {"defect": "interstitial Zn"}, "method": {"name": "HSE06 supercell at one k-point, with the atoms held where r²SCAN left them after a search in PBEsol, and corrected for its size", "program": "VASP 6.6.1, with our DFT code for the band gap and the permittivities, and pydefect 0.10.1 for the correction", "known_error": "This sort of defect wasn't checked systematically, but donors' levels deeper than 0.1 eV were 0.3 eV from measured ones on average, and anion vacancies' 0.5 eV."}, "notes": ["Charges from +2 to 0 were calculated, in a supercell of 64 atoms whose images lie 10.0 Å apart. There, at one mean-value k-point, away from Γ, VASP relaxed six defect structures with PBEsol, and then, with r²SCAN, the best at each charge that the defect held. A relaxation stops, often at its first step in the second functional, once it is predicted to gain under 4 meV more in the first or 8 meV in the second, and that gain is counted. One that runs out of steps may have up to 50 meV left. The size correction (after Kumagai and Oba) uses a static permittivity of 7.6 to 8.5 by axis.", "Each charge's spin was chosen in PBEsol, at a k-point that splits degenerate levels, so a higher one may be the true one. Only its likeliest places were calculated, so a lower one may have been missed. Only the nearest neighbours are listed, so longer bonds may be left out.", "The remaining notes are on the crystal's structure and ground state.", "The gap of an oxide of Zn, Cd, In or tetravalent Sn in r²SCAN is often half the real one."], "caution": "Some of these results are doubtful; see the notes after them.", "values": {"host_band_gap_eV": 3.2, "stable_charges": [2, 1, 0], "further_charges_may_be_stable": true, "transition_levels": [{"charges": "+2/+1", "above_valence_band_eV": null, "below_conduction_band_eV": null}, {"charges": "+1/0", "above_valence_band_eV": null, "below_conduction_band_eV": null}]}, "structure": {"cell": {"a": 6.486, "b": 5.617, "c": 5.187}, "sites": [["Mg", "2a", 0, 0.1659, 0], ["Zn", "2a", 0, 0.8307, 0.4997], ["Zn", "4b", 0.2499, 0.3342, 0.5], ["O", "2a", 0, 0.1657, 0.6195], ["O", "2a", 0, 0.8339, 0.1175], ["O", "4b", 0.2487, 0.3326, 0.1178]], "relaxed_in": "r²SCAN", "starting_structure": "a calculated one from the Alexandria database"}, "ground_state": {"method": "r²SCAN", "program": "our DFT code", "energy_above_hull_meV_per_atom": 24, "magnetic_order": "none"}, "notes_on_the_results": {"notes": ["VASP then ran HSE06 on two of the defect's structures and on the perfect cell, with the atoms held. Those are the states that were stable in r²SCAN or might become so, and the hybrid hasn't tested any other charge. The valence-band top is the perfect cell's highest level, moved by r²SCAN's step from its k-point to the true top, and the gap of 3.2 eV is HSE06's by our DFT code.", "A carrier is widely spread in the hybrid. In so small a cell its exchange with itself and the size correction then make its level too deep, so that isn't settled.", "As the Fermi level rises through the gap, the defect's charge goes from +2 to +1, then 0. (+2/+1) isn't settled, and came out 2.96 eV above the valence-band top and 0.25 eV below the conduction-band bottom. (+1/0) isn't settled: at a charge of 0, a further electron may well be held like the one before it, but this method can't show by how much. It isn't known whether the defect can turn negative.", "Counting from the valence-band top, the study from r²SCAN's energies, in the same gap, has (+2/+1) shallow, about 0.23 eV from the conduction-band bottom by a hydrogen-like model; (+1/0) shallow, about 0.058 eV from the conduction-band bottom by a hydrogen-like model.", "At a charge of +2, it has 6 O at 2.02 to 2.39 Å and 2 Zn at 2.41 Å. At a charge of +1, with one unpaired electron, it has 6 O at 2.02 to 2.40 Å and 2 Zn at 2.41 Å.", "At a charge of +1 a carrier has a wide orbital, which in so small a cell gains up to 0.17 eV too much by exchange with itself, so it may be bound that much less.", "HSE06 often makes so wide a gap too narrow, by a few tenths of an eV or, in the widest, by over 2 eV, so levels may lie further from one edge or both than is given, and one just inside the true gap may be missed."]}, "run_times": {"this_property": ["Our DFT code, r²SCAN single point (16 atoms, 48 k-points): 11 s on 4 vCPUs (AMD EPYC).", "Our DFT code, HSE06 single point with band energies (16 atoms, 54 k-points, bands at 1 k-point): 48 s on 16 vCPUs (AMD EPYC).", "Our DFT code, r²SCAN single point with band energies (16 atoms, 108 k-points, bands at 4 k-points): 14 s on 4 vCPUs (AMD EPYC).", "Our DFT code, r²SCAN DFPT Γ-point phonons, permittivity and Born charges with their ground state (16 atoms, 96 k-points, further k-points of its own for the field's response): 77 s on 16 vCPUs (AMD EPYC).", "pydefect, finite-size charge corrections, 7 runs: 2 to 3 s each on 4 vCPUs, summing to 16 s.", "Its runs, timed or not, include those on the perfect crystal, and the semilocal search for the defect's structures."]}}